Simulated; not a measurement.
{"material": "amorphous Ga₁O₁.₂₉N₀.₁₄ on Si", "family": "amorphous insulators on silicon, germanium and other cubic channels", "design": {"channel": "Si", "host": "Ga", "guest": null, "share": 0.3, "nitrogen": 0.1}, "what": "one periodic stack of amorphous Ga₁O₁.₂₉N₀.₁₄ and Si(001), with two interfaces", "formula": "Ga58N10O88Si88", "method": "A stack is periodic, with two abrupt interfaces on Si(001), and has no native oxide, interlayer, hydrogen or fixed charge. The insulator has just enough extra anions to take the electrons of the faces' cut bonds. The insulator was melted and quenched between the faces by the learned potential PET-MAD, with every mass set to 25 u, under restraints that keep the channel whole, its back bonds free of anions, the anions apart and the film unpolarised. Then r²SCAN relaxed it for up to about eight steps at one k-point, with the channel's inner planes held, and lined up the two sides by the potentials at their atoms. The insulator's edges are medians over 6 cells of the glass alone, which PET-MAD quenched and r²SCAN relaxed. They are from PBE0 with 1/ε∞ of exact exchange, in one snapshot of PET-MAD's zero-point and 300 K vibrations. The channel's edges are HSE06's at r²SCAN's lattice, with the valence edge raised as spin–orbit coupling raises r²SCAN's. The code is our DFT code, but for the channel's lattice and spin–orbit shift and the glass's ε∞, which are VASP's.", "check_against_measurements": {"summary": "This method failed its check, against internal photoemission from one group on 12 channels and photoemission from seven groups on silicon. Between channels, a change in the insulator's conduction edge over the channel's valence edge was 0.68 eV off (root mean square), where 0.5 was allowed and predicting no change gives 0.70. A change of insulator was 0.69 eV off for electrons, against 0.64, and 0.87 for holes, against 0.92. Without silica, both were about twice as far off as predicting no change. Against internal photoemission, the conduction edges of insulators other than silica lay 0.5 eV too low on silicon, on average, and 0.5 eV too high on germanium. Barriers for holes were 0.7 eV too high on average, and Al₂O₃'s and HfO₂'s on silicon 0.9 to 2.3 eV too high. Nine of the alloy channels weren't compared, SiGe among them. The channel's gap, which the barrier for electrons subtracts, is unchecked, as are the density, the permittivity and the bonds.", "properties": {}}, "caveats": ["The potential feels no long-range field, and it sets where the ions near the interface end up, and so the interface's dipole. Melting eight pairs again in r²SCAN moved their mean barriers by up to 0.7 eV, and the standard errors leave that out.", "A stack has a gap if r²SCAN gives it over 0.3 eV at its one k-point. The others are averaged in, and the mean is unsound if they are the majority.", "By our own rule, a cell is partly crystallised if its cations' strongest Bragg peak is over half a perfect crystal's. Glassy ones have 0.15 to 0.4 of it, and some lie between.", "The hybrid's gaps of these glasses can miss those of real films by about 2 eV either way. Silica's is 9.9 eV against a measured 8.9 (Afanas'ev and Stesmans, 2000)."], "this_stack": {"electron_barrier_ev": null, "hole_barrier_ev": null, "r2scan_gap_at_one_k_point_ev": 0.116}, "mean_of_all_stacks": {"electron_barrier_ev": null, "hole_barrier_ev": null, "percent_with_a_gap": 10.0}, "partly_crystallised": false, "strongest_bragg_peak_of_the_cations": 0.217, "mean_atom_of_the_channel_faces": {"bonds_to_insulator_anions": 2.062, "bonds_to_insulator_cations": 0.062, "bonds_along_the_face": 0.0, "share_with_under_four_bonds": 0.0}, "largest_force_left_ev_angstrom": 0.052, "quench_ps": 14.7, "structure_from_learned_potential": {"lattice_angstrom": [[10.88, 0.0, 0.0], [0.0, 10.88, 0.0], [0.0, 0.0, 33.154]], "sites_fractional": [["Si", 0.022, 0.9962, 0.412], ["Si", 0.2201, 0.2157, 0.4075], ["Si", 0.0263, 0.5319, 0.4289], ["Si", 0.2442, 0.7205, 0.4131], ["Si", 0.5215, 0.02, 0.409], ["Si", 0.7336, 0.2214, 0.4115], ["Si", 0.5364, 0.5202, 0.4149], ["Si", 0.7225, 0.7331, 0.4104], ["Si", 0.1111, 0.3735, 0.3734], ["Si", 0.3752, 0.1226, 0.3683], ["Si", 0.1312, 0.86, 0.3706], ["Si", 0.3853, 0.616, 0.3713], ["Si", 0.6307, 0.3724, 0.3713], ["Si", 0.8764, 0.1121, 0.3716], ["Si", 0.6214, 0.8726, 0.3675], ["Si", 0.8781, 0.6183, 0.3742], ["Si", 0.9963, 0.2473, 0.3298], ["Si", 0.249, 0.9951, 0.3287], ["Si", 0.9968, 0.7442, 0.3298], ["Si", 0.2475, 0.4943, 0.3312], ["Si", 0.5002, 0.2532, 0.3289], ["Si", 0.75, 0.9965, 0.3282], ["Si", 0.496, 0.7474, 0.3282], ["Si", 0.7542, 0.4987, 0.33], ["Si", 0.125, 0.125, 0.2871], ["Si", 0.375, 0.375, 0.2871], ["Si", 0.125, 0.625, 0.2871], ["Si", 0.375, 0.875, 0.2871], ["Si", 0.625, 0.125, 0.2871], ["Si", 0.875, 0.375, 0.2871], ["Si", 0.625, 0.625, 0.2871], ["Si", 0.875, 0.875, 0.2871], ["Si", 0.0, 0.0, 0.2461], ["Si", 0.25, 0.25, 0.2461], ["Si", 0.0, 0.5, 0.2461], ["Si", 0.25, 0.75, 0.2461], ["Si", 0.5, 0.0, 0.2461], ["Si", 0.75, 0.25, 0.2461], ["Si", 0.5, 0.5, 0.2461], ["Si", 0.75, 0.75, 0.2461], ["Si", 0.125, 0.375, 0.2051], ["Si", 0.375, 0.125, 0.2051], ["Si", 0.125, 0.875, 0.2051], ["Si", 0.375, 0.625, 0.2051], ["Si", 0.625, 0.375, 0.2051], ["Si", 0.875, 0.125, 0.2051], ["Si", 0.625, 0.875, 0.2051], ["Si", 0.875, 0.625, 0.2051], ["Si", 0.0, 0.25, 0.1641], ["Si", 0.25, 0.0, 0.1641], ["Si", 0.0, 0.75, 0.1641], ["Si", 0.25, 0.5, 0.1641], ["Si", 0.5, 0.25, 0.1641], ["Si", 0.75, 0.0, 0.1641], ["Si", 0.5, 0.75, 0.1641], ["Si", 0.75, 0.5, 0.1641], ["Si", 0.125, 0.125, 0.1231], ["Si", 0.375, 0.375, 0.1231], ["Si", 0.125, 0.625, 0.1231], ["Si", 0.375, 0.875, 0.1231], ["Si", 0.625, 0.125, 0.1231], ["Si", 0.875, 0.375, 0.1231], ["Si", 0.625, 0.625, 0.1231], ["Si", 0.875, 0.875, 0.1231], ["Si", 0.0014, 0.9959, 0.0817], ["Si", 0.2501, 0.2537, 0.081], ["Si", 0.0004, 0.505, 0.0822], ["Si", 0.2516, 0.7542, 0.0784], ["Si", 0.4934, 0.0013, 0.08], ["Si", 0.7451, 0.256, 0.0828], ["Si", 0.4989, 0.5038, 0.0789], ["Si", 0.7475, 0.7519, 0.079], ["Si", 0.13, 0.3871, 0.041], ["Si", 0.3671, 0.1286, 0.037], ["Si", 0.1258, 0.8834, 0.0353], ["Si", 0.3771, 0.6298, 0.0349], ["Si", 0.6315, 0.3832, 0.0378], ["Si", 0.8713, 0.1254, 0.0458], ["Si", 0.6164, 0.8773, 0.0375], ["Si", 0.8861, 0.6327, 0.0386], ["Si", 0.9951, 0.2551, 0.0076], ["Si", 0.2032, 0.0479, 0.9921], ["Si", 0.025, 0.7403, 0.9919], ["Si", 0.2295, 0.526, 0.9922], ["Si", 0.5204, 0.2342, 0.9997], ["Si", 0.7296, 0.029, 0.0015], ["Si", 0.4899, 0.7634, 0.9893], ["Si", 0.7993, 0.4757, 0.9984], ["O", 0.7702, 0.3369, 0.8859], ["Ga", 0.8915, 0.2087, 0.8692], ["O", 0.3323, 0.3183, 0.7984], ["Ga", 0.367, 0.3507, 0.9226], ["Ga", 0.9137, 0.0993, 0.7887], ["N", 0.7791, 0.4404, 0.6077], ["O", 0.6015, 0.5918, 0.5309], ["Ga", 0.1072, 0.1542, 0.9241], ["Ga", 0.4029, 0.9867, 0.4988], ["O", 0.027, 0.1974, 0.5029], ["O", 0.1696, 0.5186, 0.8529], ["Ga", 0.2163, 0.8841, 0.8214], ["Ga", 0.8876, 0.9214, 0.9231], ["O", 0.6215, 0.7533, 0.5938], ["Ga", 0.9781, 0.2055, 0.6609], ["O", 0.6938, 0.8923, 0.5353], ["O", 0.0705, 0.9381, 0.702], ["O", 0.9592, 0.2152, 0.7501], ["O", 0.2679, 0.2667, 0.4508], ["O", 0.837, 0.9456, 0.6054], ["O", 0.3026, 0.9482, 0.6956], ["O", 0.3836, 0.6734, 0.6531], ["Ga", 0.5796, 0.7618, 0.5383], ["Ga", 0.921, 0.0701, 0.5753], ["O", 0.3275, 0.5651, 0.5174], ["O", 0.0255, 0.9621, 0.5491], ["O", 0.4664, 0.2769, 0.9572], ["Ga", 0.8631, 0.6116, 0.764], ["Ga", 0.4449, 0.7136, 0.7886], ["Ga", 0.6499, 0.0554, 0.5502], ["N", 0.8021, 0.1405, 0.8272], ["Ga", 0.5375, 0.6549, 0.6289], ["O", 0.3798, 0.8347, 0.9659], ["O", 0.6707, 0.6038, 0.874], ["O", 0.5584, 0.283, 0.6609], ["Ga", 0.8679, 0.395, 0.9292], ["O", 0.0421, 0.4355, 0.4714], ["N", 0.8911, 0.3489, 0.9836], ["O", 0.2552, 0.3251, 0.532], ["Ga", 0.151, 0.3073, 0.4863], ["O", 0.2199, 0.1776, 0.75], ["O", 0.0449, 0.5094, 0.557], ["N", 0.7911, 0.5352, 0.9498], ["O", 0.6251, 0.1311, 0.9904], ["O", 0.7747, 0.8095, 0.8958], ["Ga", 0.3396, 0.9038, 0.9176], ["O", 0.9614, 0.6356, 0.4643], ["O", 0.8968, 0.6038, 0.7033], ["Ga", 0.5835, 0.1842, 0.7048], ["O", 0.8212, 0.4216, 0.5221], ["Ga", 0.3682, 0.5834, 0.701], ["Ga", 0.8609, 0.2603, 0.5024], ["O", 0.4473, 0.1255, 0.7326], ["O", 0.4781, 0.3909, 0.8801], ["Ga", 0.41, 0.3722, 0.6355], ["Ga", 0.4368, 0.4138, 0.8254], ["O", 0.5812, 0.7025, 0.957], ["Ga", 0.8189, 0.6885, 0.6629], ["Ga", 0.8194, 0.3213, 0.7313], ["O", 0.1233, 0.104, 0.4237], ["Ga", 0.7168, 0.0224, 0.6407], ["N", 0.1537, 0.206, 0.6727], ["O", 0.8753, 0.7184, 0.5293], ["O", 0.7964, 0.2658, 0.453], ["Ga", 0.9008, 0.9565, 0.7068], ["Ga", 0.0316, 0.353, 0.7786], ["O", 0.8045, 0.1378, 0.5389], ["O", 0.261, 0.8076, 0.8724], ["O", 0.9689, 0.0675, 0.8991], ["O", 0.5573, 0.8185, 0.8211], ["O", 0.0002, 0.3098, 0.903], ["O", 0.0153, 0.1794, 0.6058], ["Ga", 0.8033, 0.8003, 0.5746], ["Ga", 0.0875, 0.0326, 0.5002], ["O", 0.4266, 0.5866, 0.8299], ["O", 0.0604, 0.9474, 0.8137], ["Ga", 0.6512, 0.7582, 0.7191], ["O", 0.7832, 0.8296, 0.4429], ["O", 0.3351, 0.9966, 0.807], ["Ga", 0.1327, 0.3647, 0.8682], ["O", 0.2346, 0.26, 0.8978], ["Ga", 0.1852, 0.0705, 0.7088], ["Ga", 0.6125, 0.4884, 0.7577], ["Ga", 0.3681, 0.1583, 0.7849], ["O", 0.8738, 0.9542, 0.7613], ["O", 0.247, 0.0214, 0.513], ["N", 0.0935, 0.1607, 0.9803], ["Ga", 0.9408, 0.5461, 0.5121], ["Ga", 0.485, 0.9747, 0.8378], ["Ga", 0.2732, 0.6467, 0.8488], ["O", 0.2698, 0.7787, 0.4575], ["N", 0.2629, 0.7304, 0.794], ["O", 0.2818, 0.4711, 0.95], ["Ga", 0.2234, 0.3203, 0.7158], ["O", 0.3482, 0.244, 0.6033], ["O", 0.6031, 0.0182, 0.6842], ["O", 0.1551, 0.6014, 0.421], ["Ga", 0.664, 0.2186, 0.8037], ["O", 0.1486, 0.775, 0.6304], ["Ga", 0.2199, 0.4824, 0.5527], ["Ga", 0.1589, 0.8837, 0.579], ["Ga", 0.7006, 0.7527, 0.8471], ["Ga", 0.2939, 0.7322, 0.509], ["O", 0.6251, 0.122, 0.4222], ["Ga", 0.1909, 0.8274, 0.6809], ["O", 0.0456, 0.285, 0.8277], ["O", 0.5312, 0.3684, 0.5418], ["N", 0.6101, 0.3933, 0.8072], ["O", 0.6289, 0.0959, 0.6023], ["O", 0.8344, 0.7303, 0.8133], ["O", 0.3383, 0.4176, 0.6861], ["Ga", 0.4621, 0.9655, 0.7133], ["O", 0.911, 0.3476, 0.6826], ["N", 0.6289, 0.6309, 0.4307], ["Ga", 0.4097, 0.2456, 0.5493], ["O", 0.7889, 0.8357, 0.6917], ["O", 0.6481, 0.6594, 0.6723], ["O", 0.4336, 0.8272, 0.5224], ["O", 0.7877, 0.9869, 0.9597], ["N", 0.1247, 0.4525, 0.7402], ["Ga", 0.9357, 0.5179, 0.6034], ["O", 0.5263, 0.1228, 0.8123], ["O", 0.8818, 0.6889, 0.6122], ["O", 0.2264, 0.0165, 0.9417], ["O", 0.1245, 0.6305, 0.9803], ["O", 0.0108, 0.7007, 0.7658], ["Ga", 0.1998, 0.1589, 0.6179], ["O", 0.0005, 0.9389, 0.4616], ["O", 0.9794, 0.8066, 0.9507], ["O", 0.5079, 0.8222, 0.7379], ["O", 0.6871, 0.4243, 0.7107], ["O", 0.46, 0.9671, 0.4492], ["Ga", 0.2121, 0.6187, 0.6292], ["Ga", 0.6731, 0.4141, 0.6527], ["O", 0.1885, 0.7454, 0.5511], ["Ga", 0.4816, 0.4947, 0.5047], ["O", 0.4766, 0.4477, 0.4535], ["O", 0.2149, 0.6715, 0.7063], ["O", 0.8777, 0.4412, 0.7702], ["O", 0.4927, 0.1056, 0.5291], ["Ga", 0.6843, 0.4532, 0.5591], ["Ga", 0.0145, 0.4856, 0.6942], ["Ga", 0.7148, 0.6677, 0.9269], ["O", 0.6952, 0.6427, 0.7578], ["O", 0.2309, 0.001, 0.6084], ["O", 0.7003, 0.2043, 0.7454], ["O", 0.2885, 0.4938, 0.603], ["Ga", 0.6461, 0.4371, 0.866], ["O", 0.0663, 0.5202, 0.6422], ["O", 0.4616, 0.5774, 0.7471], ["Ga", 0.8999, 0.794, 0.4784], ["Ga", 0.164, 0.6296, 0.7599], ["Ga", 0.952, 0.8355, 0.7955], ["O", 0.8544, 0.0875, 0.6737], ["O", 0.4638, 0.9748, 0.8905], ["O", 0.5357, 0.4849, 0.6236]]}, "structure_after_r2scan": {"lattice_angstrom": [[10.88, 0.0, 0.0], [0.0, 10.88, 0.0], [0.0, 0.0, 33.154]], "sites_fractional": [["Si", 0.0217, 0.9971, 0.4124], ["Si", 0.2213, 0.2141, 0.4089], ["Si", 0.0218, 0.5331, 0.4288], ["Si", 0.2408, 0.7205, 0.4151], ["Si", 0.5198, 0.0236, 0.4104], ["Si", 0.7337, 0.2208, 0.4121], ["Si", 0.5319, 0.5172, 0.4147], ["Si", 0.7182, 0.734, 0.4119], ["Si", 0.1133, 0.3716, 0.3731], ["Si", 0.375, 0.1239, 0.3682], ["Si", 0.131, 0.8599, 0.3717], ["Si", 0.3824, 0.6177, 0.3726], ["Si", 0.6305, 0.3711, 0.372], ["Si", 0.8754, 0.1113, 0.3723], ["Si", 0.6185, 0.8749, 0.3681], ["Si", 0.8758, 0.62, 0.3744], ["Si", 0.9954, 0.2463, 0.3304], ["Si", 0.2485, 0.9949, 0.3293], ["Si", 0.9972, 0.7443, 0.3304], ["Si", 0.2474, 0.4961, 0.3314], ["Si", 0.5009, 0.2535, 0.3291], ["Si", 0.7492, 0.996, 0.3287], ["Si", 0.4951, 0.7467, 0.329], ["Si", 0.7531, 0.4978, 0.3306], ["Si", 0.125, 0.125, 0.2871], ["Si", 0.375, 0.375, 0.2871], ["Si", 0.125, 0.625, 0.2871], ["Si", 0.375, 0.875, 0.2871], ["Si", 0.625, 0.125, 0.2871], ["Si", 0.875, 0.375, 0.2871], ["Si", 0.625, 0.625, 0.2871], ["Si", 0.875, 0.875, 0.2871], ["Si", 0.0, 0.0, 0.2461], ["Si", 0.25, 0.25, 0.2461], ["Si", 0.0, 0.5, 0.2461], ["Si", 0.25, 0.75, 0.2461], ["Si", 0.5, 0.0, 0.2461], ["Si", 0.75, 0.25, 0.2461], ["Si", 0.5, 0.5, 0.2461], ["Si", 0.75, 0.75, 0.2461], ["Si", 0.125, 0.375, 0.2051], ["Si", 0.375, 0.125, 0.2051], ["Si", 0.125, 0.875, 0.2051], ["Si", 0.375, 0.625, 0.2051], ["Si", 0.625, 0.375, 0.2051], ["Si", 0.875, 0.125, 0.2051], ["Si", 0.625, 0.875, 0.2051], ["Si", 0.875, 0.625, 0.2051], ["Si", 0.0, 0.25, 0.1641], ["Si", 0.25, 0.0, 0.1641], ["Si", 0.0, 0.75, 0.1641], ["Si", 0.25, 0.5, 0.1641], ["Si", 0.5, 0.25, 0.1641], ["Si", 0.75, 0.0, 0.1641], ["Si", 0.5, 0.75, 0.1641], ["Si", 0.75, 0.5, 0.1641], ["Si", 0.125, 0.125, 0.1231], ["Si", 0.375, 0.375, 0.1231], ["Si", 0.125, 0.625, 0.1231], ["Si", 0.375, 0.875, 0.1231], ["Si", 0.625, 0.125, 0.1231], ["Si", 0.875, 0.375, 0.1231], ["Si", 0.625, 0.625, 0.1231], ["Si", 0.875, 0.875, 0.1231], ["Si", 0.9997, 0.9975, 0.082], ["Si", 0.2494, 0.2541, 0.0815], ["Si", 0.0002, 0.5055, 0.0827], ["Si", 0.2514, 0.7546, 0.0787], ["Si", 0.4925, 0.0018, 0.0804], ["Si", 0.7443, 0.2566, 0.0829], ["Si", 0.4989, 0.5038, 0.0793], ["Si", 0.7469, 0.7525, 0.0798], ["Si", 0.1294, 0.3873, 0.0418], ["Si", 0.3655, 0.1289, 0.0375], ["Si", 0.1253, 0.885, 0.0362], ["Si", 0.3765, 0.6295, 0.0353], ["Si", 0.6304, 0.384, 0.0375], ["Si", 0.8702, 0.1264, 0.0457], ["Si", 0.617, 0.8777, 0.0384], ["Si", 0.8842, 0.6331, 0.0396], ["Si", 0.9949, 0.2568, 0.0087], ["Si", 0.2027, 0.0486, 0.9935], ["Si", 0.0241, 0.7398, 0.9948], ["Si", 0.2274, 0.5259, 0.9942], ["Si", 0.5169, 0.2352, 0.0007], ["Si", 0.7258, 0.0307, 0.003], ["Si", 0.4906, 0.765, 0.9917], ["Si", 0.799, 0.477, 0.9995], ["O", 0.7526, 0.3333, 0.8936], ["Ga", 0.8639, 0.2024, 0.8781], ["O", 0.3342, 0.3231, 0.8015], ["Ga", 0.3616, 0.3516, 0.9241], ["Ga", 0.945, 0.1488, 0.7947], ["N", 0.7863, 0.4607, 0.6076], ["O", 0.6092, 0.5995, 0.5289], ["Ga", 0.1065, 0.1512, 0.9253], ["Ga", 0.4028, 0.9898, 0.5006], ["O", 0.0313, 0.1999, 0.5024], ["O", 0.1709, 0.5145, 0.8524], ["Ga", 0.2263, 0.8898, 0.8267], ["Ga", 0.8845, 0.9195, 0.9267], ["O", 0.6311, 0.764, 0.592], ["Ga", 0.9813, 0.2321, 0.6606], ["O", 0.6986, 0.9053, 0.5351], ["O", 0.0752, 0.9643, 0.7007], ["O", 0.9633, 0.2493, 0.7489], ["O", 0.2701, 0.2634, 0.4524], ["O", 0.8358, 0.9638, 0.6067], ["O", 0.3091, 0.9709, 0.6937], ["O", 0.3896, 0.6984, 0.6513], ["Ga", 0.5906, 0.7692, 0.5367], ["Ga", 0.925, 0.0831, 0.5764], ["O", 0.3313, 0.5666, 0.5181], ["O", 0.0271, 0.9707, 0.5506], ["O", 0.4609, 0.2745, 0.9579], ["Ga", 0.8694, 0.6386, 0.7655], ["Ga", 0.446, 0.7219, 0.7912], ["Ga", 0.6532, 0.0668, 0.5496], ["N", 0.8098, 0.1628, 0.8276], ["Ga", 0.5484, 0.6786, 0.6306], ["O", 0.3822, 0.8425, 0.9691], ["O", 0.6745, 0.6078, 0.8743], ["O", 0.5677, 0.3033, 0.6622], ["Ga", 0.871, 0.403, 0.9302], ["O", 0.0427, 0.4372, 0.4716], ["N", 0.8943, 0.3537, 0.9839], ["O", 0.2565, 0.3253, 0.5335], ["Ga", 0.1544, 0.3127, 0.487], ["O", 0.2293, 0.1958, 0.748], ["O", 0.0518, 0.5242, 0.557], ["N", 0.7913, 0.5405, 0.9511], ["O", 0.6222, 0.1328, 0.9915], ["O", 0.7722, 0.8126, 0.8979], ["Ga", 0.3437, 0.9054, 0.9201], ["O", 0.9577, 0.6371, 0.4649], ["O", 0.9078, 0.6288, 0.7054], ["Ga", 0.5904, 0.2036, 0.7058], ["O", 0.8264, 0.4252, 0.5222], ["Ga", 0.3708, 0.6096, 0.7], ["Ga", 0.8651, 0.2656, 0.5019], ["O", 0.4573, 0.1405, 0.7342], ["O", 0.4737, 0.3971, 0.8822], ["Ga", 0.416, 0.3998, 0.6361], ["Ga", 0.4385, 0.4206, 0.8271], ["O", 0.5761, 0.7033, 0.9575], ["Ga", 0.8312, 0.7226, 0.667], ["Ga", 0.8259, 0.3495, 0.7318], ["O", 0.1243, 0.1032, 0.4253], ["Ga", 0.7209, 0.0517, 0.6406], ["N", 0.1573, 0.2318, 0.672], ["O", 0.8788, 0.7287, 0.5312], ["O", 0.7976, 0.2703, 0.4529], ["Ga", 0.9074, 0.9904, 0.7114], ["Ga", 0.04, 0.3842, 0.7769], ["O", 0.8095, 0.146, 0.5386], ["O", 0.2694, 0.8054, 0.8766], ["O", 0.957, 0.0709, 0.9039], ["O", 0.5577, 0.8255, 0.8235], ["O", 0.9902, 0.3148, 0.8985], ["O", 0.0177, 0.1953, 0.6058], ["Ga", 0.807, 0.8156, 0.5762], ["Ga", 0.0862, 0.0344, 0.5002], ["O", 0.4279, 0.592, 0.8316], ["O", 0.0721, 0.9515, 0.827], ["Ga", 0.6558, 0.7792, 0.7231], ["O", 0.7748, 0.8285, 0.4456], ["O", 0.3391, 0.006, 0.8087], ["Ga", 0.1299, 0.3581, 0.8657], ["O", 0.2278, 0.2596, 0.8986], ["Ga", 0.1914, 0.0929, 0.7063], ["Ga", 0.6143, 0.5056, 0.7596], ["Ga", 0.3722, 0.1668, 0.7854], ["O", 0.9156, 0.9986, 0.7664], ["O", 0.241, 0.9912, 0.5155], ["N", 0.0938, 0.162, 0.9813], ["Ga", 0.9457, 0.5479, 0.5127], ["Ga", 0.4897, 0.9861, 0.839], ["Ga", 0.2734, 0.6465, 0.8507], ["O", 0.2635, 0.7738, 0.4605], ["N", 0.2678, 0.739, 0.798], ["O", 0.2764, 0.4708, 0.9514], ["Ga", 0.2304, 0.3426, 0.7152], ["O", 0.3568, 0.2692, 0.6051], ["O", 0.6097, 0.0387, 0.6837], ["O", 0.1512, 0.6016, 0.4214], ["Ga", 0.6692, 0.2314, 0.8036], ["O", 0.1536, 0.8109, 0.6305], ["Ga", 0.2249, 0.4818, 0.554], ["Ga", 0.1735, 0.9115, 0.5775], ["Ga", 0.7031, 0.7598, 0.8486], ["Ga", 0.3015, 0.7341, 0.5119], ["O", 0.6246, 0.123, 0.4245], ["Ga", 0.1938, 0.8491, 0.6819], ["O", 0.0633, 0.2818, 0.8197], ["O", 0.5379, 0.3776, 0.5426], ["N", 0.6113, 0.4047, 0.8088], ["O", 0.6336, 0.1195, 0.6006], ["O", 0.834, 0.761, 0.8131], ["O", 0.3471, 0.4406, 0.6869], ["Ga", 0.468, 0.9834, 0.7123], ["O", 0.9174, 0.3768, 0.682], ["N", 0.6241, 0.6294, 0.4299], ["Ga", 0.419, 0.2545, 0.5521], ["O", 0.8027, 0.8587, 0.7019], ["O", 0.6586, 0.6969, 0.6733], ["O", 0.4417, 0.8302, 0.5219], ["O", 0.7784, 0.9874, 0.9605], ["N", 0.1334, 0.4788, 0.739], ["Ga", 0.9423, 0.5426, 0.6046], ["O", 0.5331, 0.133, 0.8135], ["O", 0.8849, 0.7117, 0.6151], ["O", 0.2249, 0.0164, 0.9427], ["O", 0.1232, 0.6309, 0.9824], ["O", 0.0175, 0.7264, 0.7695], ["Ga", 0.2047, 0.1864, 0.6177], ["O", 0.9967, 0.9407, 0.4617], ["O", 0.9766, 0.8051, 0.9533], ["O", 0.5109, 0.8441, 0.7394], ["O", 0.6941, 0.4504, 0.7119], ["O", 0.4519, 0.9722, 0.4498], ["Ga", 0.227, 0.6639, 0.6166], ["Ga", 0.683, 0.4326, 0.6534], ["O", 0.2206, 0.7535, 0.5613], ["Ga", 0.4877, 0.5005, 0.5044], ["O", 0.474, 0.4465, 0.454], ["O", 0.2257, 0.7024, 0.7094], ["O", 0.8853, 0.4685, 0.7728], ["O", 0.4911, 0.1114, 0.5298], ["Ga", 0.6916, 0.464, 0.5592], ["Ga", 0.0261, 0.5143, 0.692], ["Ga", 0.7118, 0.6706, 0.9284], ["O", 0.6991, 0.6583, 0.7599], ["O", 0.247, 0.036, 0.6028], ["O", 0.706, 0.2297, 0.7459], ["O", 0.2958, 0.5144, 0.6028], ["Ga", 0.6426, 0.441, 0.869], ["O", 0.076, 0.5541, 0.6405], ["O", 0.4652, 0.5976, 0.7472], ["Ga", 0.8971, 0.7956, 0.4793], ["Ga", 0.1682, 0.653, 0.7607], ["Ga", 0.9602, 0.8645, 0.7996], ["O", 0.858, 0.114, 0.6747], ["O", 0.4599, 0.9835, 0.8914], ["O", 0.545, 0.5088, 0.6264]]}, "definitions": "The barrier for holes is the channel's valence edge less the insulator's, and that for electrons is the insulator's conduction edge less the channel's. By our own rule, the glass's valence edge passes over one filled level for every 20 anions, which in oxides usually puts it 0.2 to 0.7 eV under the highest, and with nitrogen can put it further. Its conduction edge passes over up to as many empty levels that are spread over fewer than ten atoms.", "notes_on_the_results": {"why_null": "Most of this design's stacks have no gap, so charge can cross their interfaces and pin the line-up. The mean barriers are left null, as are those of each stack with no gap."}, "run_times": ["r²SCAN and HSE06 on the channel's crystal in our DFT code (8 atoms): 26 s on 16 vCPUs (Intel Xeon).", "melt, quench and vibrations of the glass with PET-MAD, 6 runs (124 atoms): 2,705 to 3,780 s each on 4 vCPUs (AMD EPYC).", "r²SCAN relaxation of the glass in our DFT code, 6 runs (124 atoms): 162 to 2,187 s each on 16 vCPUs (AMD EPYC, Intel Xeon).", "levels of the glass in our DFT code, once with HSE06 and twice with dielectric-dependent PBE0, 6 runs (124 atoms): 413 to 1,172 s each on 16 vCPUs (AMD EPYC, Intel Xeon).", "melt and quench of the insulator on the channel with PET-MAD, 10 runs (244 atoms): 578 to 1,293 s each on 16 vCPUs (AMD EPYC, Intel Xeon).", "r²SCAN relaxation of the stack in our DFT code, 10 runs (244 atoms): 137 to 355 s each on 16 vCPUs (AMD EPYC, Intel Xeon)."]}